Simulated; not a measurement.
{"formula": "Sr2LaTaO6", "space_group": "P2_1/c", "property": "spin–orbit splittings at the band edges", "method": {"name": "r²SCAN with spin–orbit coupling", "program": "dft", "known_error": "In our tests on 11 semiconductors with no atom heavier than tellurium, r²SCAN's split-off energies were typically 5% under the measured ones (in Carrier and Wei, arXiv:cond-mat/0403409), while its gaps are usually too narrow, and its spin splittings have had only one test against measurement (Sakano et al., arXiv:1205.3005)."}, "notes": ["The bands, and so the gap, were made self-consistent with spin–orbit coupling, with no atom moved.", "The crystal has an inversion, which with time reversal keeps every level twofold, so no band's spins are split.", "Coordinates of k are in the reciprocal axes of the conventional cell.", "The remaining notes are on the crystal's structure and ground state.", "In a wide-gap oxide of Ti, V, Nb, Ta, Mo or W, the gap in r²SCAN is typically 0 to 15% below the measured edge of absorption, by our tests."], "values": {"r²SCAN_gap_without_the_coupling_eV": 4.31, "r²SCAN_gap_with_the_coupling_eV": 4.27, "valence_top_at": "zone-boundary point k = (0.5, 0, 0)", "conduction_bottom_at": "Γ", "valence_spin_splitting_meV": 0, "valence_spin_splitting_coefficient_α_eV_Å": 0, "conduction_spin_splitting_meV": 0, "conduction_spin_splitting_coefficient_α_eV_Å": 0}, "structure": {"cell": {"a": 5.889, "b": 6.069, "c": 10.254, "beta": 124.73}, "sites": [["Sr", "4e", 0.2606, 0.0467, 0.7475], ["La", "2a", 0, 0, 0], ["Ta", "2d", 0.5, 0, 0.5], ["O", "4e", 0.1748, 0.0415, 0.2751], ["O", "4e", 0.2741, 0.6826, 0.048], ["O", "4e", 0.3829, 0.2286, 0.0601]], "relaxed_in": "r²SCAN", "starting_structure": "a calculated one from the Alexandria database"}, "ground_state": {"method": "r²SCAN", "program": "dft", "energy_above_hull_meV_per_atom": 5, "magnetic_order": "none"}, "notes_on_the_results": {"notes": ["Without the coupling, neither edge is a threefold level that lies clear of the other bands, so no split-off energy is given."]}, "run_times": {"this_property": ["r²SCAN+SOC single point with band energies (20 atoms, 36 k-points, with a search for the band edges over many further k-points): 19 s on 16 vCPUs (AMD EPYC)."]}}